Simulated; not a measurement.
{"formula": "MgAg5", "space_group": "P-62m", "property": "relaxed structure and formation energy", "method": {"name": "r²SCAN", "program": "dft", "known_error": "On alloys and other crystals with few anions or none in our tests, it missed measured formation enthalpies by 0.05 eV per atom and volumes by 1.5% on average. Its competing phases and elements may have used any of our builds. Put on one zero, their energies agreed within 0.13 meV per atom in nine of ten, but about one magnetic run in fifty ended in another state."}, "notes": ["A learned potential took the relaxation's first steps, and DFT finished it. No distortion of lower symmetry was looked for, except any that an order of spins or orbitals brings, so the crystal may be unstable against one.", "The hull is built from a list of measured and predicted phases of these elements, in the same method. Most of those were relaxed by a learned potential and then loosely by DFT, which in a few left the potential's cell as it was.", "In our tests the cohesive energies of 22 transition metals missed by 0.4 eV per atom on average, and a compound carries its elements' errors in proportion.", "The states at the Fermi level are averaged over about 0.1 eV.", "A label such as Ag1 counts that element's sites, in the structure's order.", "The formation energy is relative to hcp Mg and fcc Ag.", "The relaxed crystal is itself among the listed phases, one from the Materials Project."], "values": {"formation_energy_eV_per_atom": -0.08, "energy_above_hull_meV_per_atom": 7, "cohesive_energy_eV_per_atom": 2.76, "band_gap_eV": 0.0, "states_at_fermi_level_per_eV_per_atom": 0.27, "unenhanced_sommerfeld_coefficient_mJ_per_K2_per_mol_of_atoms": 0.64, "density_g_per_cm3": 8.96, "volume_Å3_per_atom": 17.41, "magnetic_order": "none", "dimensions_of_bonding": 3, "is_polar": false, "nearest_neighbours_Å": {"Ag–Ag": 2.91, "Mg–Ag": 2.91}, "neighbours": {"Mg": "12 Ag at 2.91 Å [anticuboctahedron]", "Ag1": "9 Ag at 2.91 Å and 3 Mg at 2.91 Å [anticuboctahedron]", "Ag2": "10 Ag at 2.91 Å and 2 Mg at 2.91 Å [anticuboctahedron]"}, "lowest_mixture_of_other_formulas": [{"formula": "Mg3Ag13", "space_group": "P4mm", "share_of_atoms": 0.889, "formation_energy_eV_per_atom": -0.098, "structure_is_by_analogy": true}, {"formula": "Ag", "share_of_atoms": 0.111}], "energy_above_that_mixture_meV_per_atom": 7}, "structure": {"cell": {"a": 5.034, "c": 4.761}, "sites": [["Mg", "1a", 0, 0, 0], ["Ag", "2c", "1/3", "2/3", 0], ["Ag", "3g", 0.3335, 0, 0.5]], "relaxed_in": "r²SCAN", "before_relaxation": {"source": "a calculated one from the Materials Project", "space_group": "P-62m", "cell": {"a": 5.031, "c": 4.772}, "sites": [["Mg", "1a", 0, 0, 0], ["Ag", "2c", "1/3", "2/3", 0], ["Ag", "3g", 0.3334, 0, 0.5]]}}, "notes_on_the_results": {"notes": ["Learned potentials relaxed some other structures of this formula and put them higher, and DFT didn't calculate them, so one may still be lower. The nearest are in space groups R32 and P6/mmm, and are estimated to lie about 5 and 150 meV per atom higher.", "No lower state came from starting with parallel spins."]}, "run_times": {"relaxation_and_ground_state": ["r²SCAN single point, 5 runs (6 atoms): from 12 s (392 k-points, light settings) to 37 s (392 k-points, spin-polarised, light settings) on 4 vCPUs (Intel Xeon), summing to 1.9 min.", "r²SCAN relaxation (6 atoms, 8×8×8 k-mesh, 6 steps): 24 s on 4 vCPUs (Intel Xeon).", "r²SCAN relaxation (6 atoms, 1,100 k-points, 6 steps): 7 s on 16 vCPUs (AMD EPYC).", "r²SCAN single point with band energies (6 atoms, 8×8×8 k-mesh, bands at 188 k-points): 42 s on 4 vCPUs (Intel Xeon).", "Together these used 14 vCPU-minutes."]}}